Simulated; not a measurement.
{"formula": "In2CrF8", "space_group": "C2/m", "property": "band gap and magnetic moments under pressure", "method": {"name": "r²SCAN+U (U = 1 eV on Cr), from cells of slightly less and more volume with the shape and atoms relaxed, at 0 K", "program": "dft", "known_error": "In our tests of r²SCAN on nine mostly stiff crystals without moments, the gap's dE/d ln V was on average 1.0 eV from the measured one and its dE/dP 7 meV per GPa, though a soft crystal's error per GPa can be many times that, and those tests say nothing of a magnet's slopes."}, "notes": ["The remaining notes are on the crystal's structure and ground state.", "In our tests on five chlorides and bromides, the gap in r²SCAN with a U was up to 1.5 eV too narrow. We have tested no fluoride, whose gap may be several eV too narrow.", "r²SCAN+U can choose the wrong magnetic order, or give one to a crystal that really has none."], "caution": "Some of these results are doubtful; see the notes after them.", "structure": {"cell": {"a": 8.824, "b": 6.643, "c": 5.141, "beta": 102.92}, "sites": [["In", "4i", 0.3194, 0, 0.5637], ["Cr", "2a", 0, 0, 0], ["F", "4i", 0.1652, 0, 0.8078], ["F", "4i", 0.4383, 0, 0.2517], ["F", "8j", 0.1459, 0.1924, 0.3046]], "relaxed_in": "r²SCAN+U (U = 1 eV on Cr)", "starting_structure": "a calculated one from the Alexandria database"}, "values": {"gap_slope_with_pressure_meV_per_GPa": -89.0, "gap_slope_with_log_volume_eV": 6.62, "least_direct_gap_slope_with_log_volume_eV": 6.12, "log_moment_slope_with_log_volume": 0.01, "hydrostatic_bulk_modulus_GPa": 74.4}, "ground_state": {"method": "r²SCAN+U", "program": "dft", "energy_above_hull_meV_per_atom": 61, "band_gap_eV": 0.35, "magnetic_order": "ferromagnetic", "kind_of_order_is_decided_in_this_method": false}, "notes_on_the_results": {"notes": ["With 1% less and more volume (steps of 0.01 in ln V), and the shape and atoms relaxed, in the same magnetic order, the pressure changes by +0.76 and −0.73 GPa, which is a bulk modulus of 74.4 GPa. Each 1% of volume changes a by −0.05%, b by 0.26% and c by 0.75%, and the angles too.", "The r²SCAN+U gap changes by −66 meV when squeezed and by +66 meV when stretched, so dE/d ln V is 6.62 eV and dE/dP is −89.0 meV per GPa.", "The least direct gap changes by −62 meV when squeezed and by +61 meV when stretched, so its dE/d ln V is 6.12 eV and its dE/dP is −82.2 meV per GPa.", "The integral of the spin density's size, which is 0.37 μB per atom, changes by −0.01% when squeezed and by +0.01% when stretched, so d ln m/d ln V is 0.01. The net moment doesn't change.", "In this method a strain lowers the structure's energy, so it is mechanically unstable, and these results are for it with its symmetry kept.", "The remaining notes are on the crystal's structure and ground state.", "The magnetic order is undecided, since the lowest states are too close to rank with confidence.", "The gap depends on the order: in r²SCAN+U and on the same k-points, another state, with opposed spins and no net moment, has a gap that is 0.17 eV wider."]}, "run_times": {"this_property": ["r²SCAN+U relaxation in a fixed cell, 7 runs (11 atoms, 288 k-points, spin-polarised): from 16 s (1 step) to 35 s (5 steps) on 16 vCPUs (AMD EPYC), summing to 3.0 min.", "r²SCAN+U single point with band energies, 3 runs (11 atoms, 288 k-points, bands at 62 k-points, spin-polarised): 14 to 17 s each on 16 vCPUs (AMD EPYC), summing to 46 s.", "Together these used 61 vCPU-minutes."]}}